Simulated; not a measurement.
{"formula": "La2RuPdC", "space_group": "P4/mmm", "property": "Bader charges", "method": {"name": "r²SCAN, with Bader's analysis of the density", "program": "our DFT code", "known_error": "In our tests on over 100 crystals, our DFT code's and VASP's mean charges of an element differed by 0.01 e in the median, and by about 0.3 e at most, in perchlorates, where our DFT code's match a calculation with all the electrons."}, "notes": ["A Bader charge is not an oxidation state: in a salt it's usually smaller, and in an alloy it also counts how the atoms share the space.", "Our own script averages the atoms' charges, and gives any maximum of the density on a bond between two like atoms of a non-metal or metalloid to those atoms.", "Electrons between the atoms, as in an electride, count as an atom's unless the density has a maximum there."], "structure": {"cell": {"a": 5.305, "c": 3.857}, "sites": [["La", "2e", 0, 0.5, 0.5], ["Ru", "1a", 0, 0, 0], ["Pd", "1c", 0.5, 0.5, 0], ["C", "1b", 0, 0, 0.5]], "relaxed_in": "r²SCAN", "starting_structure": "a calculated one from the Alexandria database"}, "values": {"mean_charges_e": {"La": 1.55, "Ru": -0.43, "Pd": -1.24, "C": -1.43}, "mean_basin_volumes_Å3": {"La": 21.9, "Ru": 23.1, "Pd": 29.3, "C": 12.3}}, "ground_state": {"method": "r²SCAN", "program": "our DFT code", "energy_above_hull_meV_per_atom": 88, "magnetic_order": "none"}, "run_times": {"this_property": ["Our DFT code, r²SCAN single point with Bader charges (5 atoms, 784 k-points): 23 s on 4 vCPUs (Intel Xeon)."]}}